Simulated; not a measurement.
{"formula": "Y6OsCl10", "space_group": "P-1", "property": "relaxed structure and formation energy", "method": {"name": "r²SCAN+rVV10", "program": "dft", "known_error": "On compounds with a large volume per atom in our tests, it missed measured formation enthalpies by 0.06 eV per atom and volumes by 1.7% on average. Its competing phases and elements may have used any of our builds. Put on one zero, their energies agreed within 0.13 meV per atom in nine of ten, but about one magnetic run in fifty ended in another state."}, "notes": ["A learned potential took the relaxation's first steps, and DFT finished it. No distortion of lower symmetry was looked for, except any that an order of spins or orbitals brings, so the crystal may be unstable against one.", "The values with spin–orbit coupling rest on a further run, with no atom moved and the spins started along c. All the others leave it out.", "In our tests the cohesive energies of 22 transition metals missed by 0.4 eV per atom on average, and a compound carries its elements' errors in proportion.", "A label such as Y1 counts that element's sites, in the structure's order.", "Our list of phases has no other structure of this formula, so none was compared.", "Its gap is called direct or indirect in the zone of the magnetic cell, which is twice as large as the crystal's primitive cell and folds its bands.", "r²SCAN+rVV10 can choose the wrong magnetic order, or give one to a crystal that really has none."], "caution": "Some of these results are doubtful; see the notes after them.", "structure": {"cell": {"a": 7.06, "b": 8.712, "c": 8.699, "alpha": 110.03, "beta": 97.16, "gamma": 107.44}, "sites": [["Y", "2i", 0.0198, 0.6849, 0.8924], ["Y", "2i", 0.1357, 0.0504, 0.7491], ["Y", "2i", 0.3888, 0.1554, 0.2016], ["Os", "1a", 0, 0, 0], ["Cl", "2i", 0.0973, 0.3734, 0.834], ["Cl", "2i", 0.1911, 0.7309, 0.6342], ["Cl", "2i", 0.2563, 0.0804, 0.4597], ["Cl", "2i", 0.3742, 0.4744, 0.2875], ["Cl", "2i", 0.4462, 0.8222, 0.0788]], "relaxed_in": "r²SCAN+rVV10", "before_relaxation": {"source": "a guess, made by putting other elements into another crystal's structure, and relaxing or resizing it with learned potentials", "space_group": "P-1", "cell": {"a": 7.074, "b": 8.746, "c": 8.866, "alpha": 108.12, "beta": 97, "gamma": 105.61}, "sites": [["Y", "2i", 0.031, 0.6998, 0.9044], ["Y", "2i", 0.1357, 0.0558, 0.7483], ["Y", "2i", 0.3755, 0.1483, 0.195], ["Os", "1a", 0, 0, 0], ["Cl", "2i", 0.094, 0.3754, 0.8337], ["Cl", "2i", 0.2102, 0.7461, 0.6519], ["Cl", "2i", 0.2481, 0.0796, 0.4567], ["Cl", "2i", 0.3465, 0.4586, 0.2804], ["Cl", "2i", 0.4524, 0.826, 0.0799]]}}, "values": {"formation_energy_eV_per_atom": -2.188, "energy_above_hull_meV_per_atom": 34, "cohesive_energy_eV_per_atom": 5.0, "band_gap_eV": 0.32, "gap_is_direct": false, "least_direct_gap_eV": 0.36, "density_g_per_cm3": 3.86, "volume_Å3_per_atom": 27.29, "magnetic_order": "antiferromagnetic", "kind_of_order_is_decided_in_this_method": true, "net_moment_μB_per_formula_unit": 0.0, "formation_energy_with_spin_orbit_eV_per_atom": -2.189, "band_gap_with_spin_orbit_eV": 0.33, "dimensions_of_bonding": 3, "is_polar": false, "nearest_neighbours_Å": {"Y–Os": 2.61, "Y–Cl": 2.66}, "neighbours": {"Y1, Y2 and Y3": "1 Os at 2.61 to 2.72 Å and 5 Cl at 2.66 to 2.90 Å", "Os": "6 Y (2 at 2.61, 2 at 2.63 and 2 at 2.72 Å) [octahedron, angles 87 to 93°]", "Cl1, Cl2 and Cl3": "3 Y at 2.74 to 2.83 Å", "Cl4": "2 Y at 2.66 and 2.69 Å (87° apart)", "Cl5": "4 Y (1 at 2.83, 1 at 2.87 and 2 at 2.90 Å)"}, "shortest_distances_of_other_pairs_Å": {"Y–Y": 3.68}, "lowest_mixture_of_other_formulas": [{"formula": "Y4OsCl4", "space_group": "C2/c", "share_of_atoms": 0.529, "formation_energy_eV_per_atom": -1.793, "structure_is_by_analogy": true}, {"formula": "YCl3", "space_group": "Cmcm", "share_of_atoms": 0.471, "formation_energy_eV_per_atom": -2.705, "structure_is_from": "our own calculations"}], "energy_above_that_mixture_meV_per_atom": 34}, "notes_on_the_results": {"notes": ["The hull is built from a list of measured and predicted phases of these elements, in the same method. Most of those were relaxed by a learned potential and then loosely by DFT, which in a few left the potential's cell as it was. Unlike the crystal, the competing phases and elements weren't searched for opposed orders of spins that no one atom holds, which could lower some of them.", "Through its 5 Cl, Y1 shares edges with 2 Y, and corners with 6 Y (Y–Cl–Y 84 to 178°). Through its 5 Cl, Y2 shares edges with 2 Y, and corners with 7 Y (Y–Cl–Y 83 to 178°). Through its 5 Cl, Y3 shares edges with 3 Y, and corners with 5 Y (Y–Cl–Y 83 to 173°). That count leaves out Os.", "The formation energy is relative to hcp Y (ferromagnetic in r²SCAN+rVV10, unlike the real metal; the moments lower that metal by about 40 meV per Y atom), hcp Os and Cl₂ molecules.", "The YCl₃ in the mixture lies 29 meV per atom below a measured form, which is in space group C2/m (COD 1528118).", "Each spin is spread over several atoms or lies between them. The spin density's absolute value adds up to 2.13 μB per formula unit, and the moments within atomic spheres, without their signs, to 0.74. The state that counts as parallel spins has a net moment of 2.00 μB per formula unit.", "Spin–orbit coupling changes the gap by at most a third, and on average narrows the direct gaps by under a third of the least one, so the bands are taken not to be inverted by it. Its band edges weren't searched for again with spin–orbit coupling, so its gap with that may be too wide.", "In r²SCAN+rVV10, a gap as narrow as this crystal's is often half the real one, or less.", "Another opposed order of its spins, which wasn't relaxed, may lie as low, and would have somewhat different moments and bands."]}, "run_times": {"relaxation_and_ground_state": ["The learned potential PET-MAD, first guess at the structure, which DFT may not use (17 atoms): 10 s on 4 vCPUs (AMD EPYC).", "r²SCAN+rVV10 single point, 14 runs (17 atoms): from 9 s (36 k-points, spin-polarised, light settings) to 60 s (210 k-points) on 16 vCPUs, summing to 7.2 min.", "r²SCAN+rVV10 relaxation, 4 runs (17 atoms): from 83 s (36 k-points, spin-polarised, 9 steps) to 2.9 min (96 k-points, spin-polarised, 7 steps) on 16 vCPUs (Intel Xeon), summing to 8.0 min.", "r²SCAN+rVV10 single point, 32 runs (spin-polarised): from 17 s (17 atoms, 18 k-points, light settings) to 7.8 min (34 atoms, 9 k-points, light settings) on 4 vCPUs (Intel Xeon), summing to 63 min.", "r²SCAN+rVV10 single point, 5 runs (34 atoms, 60 k-points, spin-polarised): 58 s to 4.0 min each on 16 vCPUs (Intel Xeon), summing to 9.1 min.", "r²SCAN+rVV10 relaxation (34 atoms, 3×3×3 k-mesh, spin-polarised, 6 steps): 51 s on 16 vCPUs (Intel Xeon).", "r²SCAN+rVV10 single point with band energies, 3 runs (34 atoms, spin-polarised): from 61 s (18 k-points, bands at 14 k-points) to 3.1 min (60 k-points, bands at 44 k-points) on 16 vCPUs (Intel Xeon), summing to 7.0 min.", "r²SCAN+rVV10+SOC single point with band energies (34 atoms, 18 k-points, bands at 14 k-points): 20 min on 16 vCPUs (Intel Xeon).", "Together these used 18 vCPU-hours."]}}